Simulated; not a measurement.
{"formula": "Co2FeGe", "space_group": "P4/mmm", "property": "electric field gradients and quadrupole couplings", "method": {"name": "r²SCAN", "program": "dft", "known_error": "In our tests on 74 crystals, none a known magnet or with a U, 83 quadrupole couplings lay typically 10% from the measured ones, but small ones can be far off, and in four salts with nearly degenerate d orbitals Fe's Mössbauer splittings were mostly 1.6 to 3 times too large."}, "notes": ["The gradients are for atoms at rest. Vzz is the tensor's principal value of largest size. A coupling is the size of eQVzz/h, for the isotope's tabulated quadrupole moment Q (Stone, IAEA, INDC(NDS)-0833, 2021).", "The gradients are those of the magnetic state, whose order, uneven filling of the orbitals or slight distortion can give a site a gradient or an asymmetry that the structure's symmetry forbids. Where it makes a site's atoms differ, the largest is given. An NQR line leaves out the hyperfine field of that order, which would split it.", "The remaining notes are on the crystal's structure and ground state.", "r²SCAN puts the magnetic metals Cr, Fe and Co too low in energy beside many of their compounds, so one that has been made can seem unstable, most of all where that element is among its competing phases.", "r²SCAN can give a metal moments that are too large, or that the real one lacks, and can choose the wrong order."], "caution": "Some of these results are doubtful; see the notes after them.", "structure": {"cell": {"a": 4.003, "c": 2.91}, "sites": [["Co", "2e", 0, 0.5, 0.5], ["Fe", "1a", 0, 0, 0], ["Ge", "1c", 0.5, 0.5, 0]], "relaxed_in": "r²SCAN", "starting_structure": "a calculated one from the Open Quantum Materials Database"}, "values": {"sites": {"Co": {"Vzz_1e21_V_per_m2": 2.99, "asymmetry": 0.55, "Vzz_axis": "along c", "isotope": "59Co", "quadrupole_coupling_size_MHz": 30.3, "highest_NQR_line_MHz": 6.29}, "Fe": {"Vzz_1e21_V_per_m2": -3.59, "asymmetry": 0.0}, "Ge": {"Vzz_1e21_V_per_m2": 4.86, "asymmetry": 0.0, "isotope": "73Ge", "quadrupole_coupling_size_MHz": 23.0, "highest_NQR_line_MHz": 3.84}}}, "ground_state": {"method": "r²SCAN", "program": "dft", "energy_above_hull_meV_per_atom": 50, "magnetic_order": "ferromagnetic"}, "notes_on_the_results": {"notes": ["By Löwdin's projections, Co's d orbitals hold 7.90 electrons, and dxy + dx²−y² − (dxz + dyz)/2 − dz² is +0.06, with z along the axis of Vzz. These counts move charge from anions to cations, so they compare only between sites with like neighbours, and to about 0.03 electron. A positive imbalance makes Vzz more positive, but uneven p orbitals, which aren't counted, often outweigh it.", "At Fe and Ge, a coarser mesh of k-points may change the gradient by up to a quarter, or by 0.04 × 10²¹ V/m² where it is small.", "The remaining notes are on the crystal's structure and ground state.", "The crystal lies 50 meV per atom above another structure of this formula, one from the Materials Project in space group Fm-3m."]}, "run_times": {"this_property": ["r²SCAN single point with electric field gradients, 2 runs (4 atoms, spin-polarised): 41 s (8,000 k-points) and 1.7 min (20,800 k-points) on 16 vCPUs (AMD EPYC).", "r²SCAN single point (4 atoms, 4,320 k-points, spin-polarised): 67 s on 4 vCPUs (AMD EPYC).", "Together these used 43 vCPU-minutes."]}}